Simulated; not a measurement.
{"formula": "Rb2HoTmSe4", "space_group": "P2/m", "property": "relaxed structure and formation energy", "method": {"name": "r²SCAN+rVV10", "program": "our DFT code"}, "notes": ["A learned potential took the relaxation's first steps, and DFT finished it. No distortion of lower symmetry was looked for, except any that an order of spins or orbitals brings, so the crystal may be unstable against one.", "The hull is built from a list of measured and predicted phases of these elements, in the same method. Most of those were relaxed by a learned potential and then loosely by DFT, which in a few left the potential's cell as it was.", "A label such as Rb1 counts that element's sites, in the structure's order.", "The formation energy is relative to bcc Rb, hcp Ho (taken without spin, though weak 5d moments would lower that metal by about 20 meV per atom in r²SCAN with 4f frozen), hcp Tm (taken without spin, though weak 5d moments would lower that metal by about 25 meV per atom in r²SCAN with 4f frozen) and trigonal Se.", "Our list of phases has no other structure of this formula, so none was compared.", "Ho and Tm are calculated as trivalent, with their 4f electrons held in the core, so those moments and levels are left out. Their PAW files are pslibrary's, regenerated with an added f projector that was set by agreement with VASP.", "Holding 4f in the core leaves false steps in formation energy from one lanthanide to the next. The energy above the hull mostly cancels these steps. A frozen 4f shell overstates the lanthanides' contraction. In our r²SCAN tests against measured cells, insulators' volumes were typically 2% too large with Pr or Nd and 1 to 2% too small with Dy to Tm, against 0.5% too large with Y, La or Lu. Tm's empty 4f level may really lie below the conduction band, and narrow the gap.", "The gap in r²SCAN+rVV10 is usually too narrow, unless a real 4f level lies inside it."], "structure": {"cell": {"a": 7.19, "b": 4.152, "c": 8.244, "beta": 106.91}, "sites": [["Rb", "1a", 0, 0, 0], ["Rb", "1e", 0.5, 0.5, 0], ["Ho", "1f", 0, 0.5, 0.5], ["Tm", "1g", 0.5, 0, 0.5], ["Se", "2m", 0.2339, 0, 0.696], ["Se", "2n", 0.2701, 0.5, 0.3048]], "relaxed_in": "r²SCAN+rVV10", "before_relaxation": {"source": "a calculated one from the Alexandria database", "space_group": "P2/m", "cell": {"a": 7.289, "b": 4.209, "c": 8.347, "beta": 106.91}, "sites": [["Rb", "1a", 0, 0, 0], ["Rb", "1e", 0.5, 0.5, 0], ["Ho", "1f", 0, 0.5, 0.5], ["Tm", "1g", 0.5, 0, 0.5], ["Se", "2m", 0.2332, 0, 0.6944], ["Se", "2n", 0.2707, 0.5, 0.3063]]}}, "values": {"formation_energy_eV_per_atom": -2.033, "energy_above_hull_meV_per_atom": 0, "band_gap_eV": 2.26, "gap_is_direct": true, "least_direct_gap_eV": 2.26, "density_g_per_cm3": 5.79, "volume_Å3_per_atom": 29.43, "magnetic_order_without_4f_moments": "none", "dimensions_of_bonding": 3, "is_polar": false, "nearest_neighbours_Å": {"Tm–Se": 2.84, "Ho–Se": 2.86, "Rb–Se": 3.39}, "neighbours": {"Rb1": "6 Se at 3.40 Å [RbSe₆ octahedron, angles 75 to 105°]", "Rb2": "6 Se at 3.39 Å [RbSe₆ octahedron, angles 75 to 105°]", "Ho": "6 Se at 2.86 Å [HoSe₆ octahedron, angles 86 to 94°]", "Tm": "6 Se at 2.84 Å [TmSe₆ octahedron, angles 86 to 94°]", "Se1": "1 Tm at 2.84 Å, 2 Ho at 2.86 Å and 3 Rb (2 at 3.39 and 1 at 3.40 Å)", "Se2": "2 Tm at 2.84 Å, 1 Ho at 2.86 Å and 3 Rb (1 at 3.39 and 2 at 3.40 Å)"}, "lowest_mixture_of_other_formulas": [{"formula": "RbHoSe2", "space_group": "R-3m", "share_of_atoms": 0.5, "formation_energy_eV_per_atom": -2.038, "structure_is_from": "the Materials Project"}, {"formula": "RbTmSe2", "space_group": "R-3m", "share_of_atoms": 0.5, "formation_energy_eV_per_atom": -2.028, "structure_is_by_analogy": true}], "energy_above_that_mixture_meV_per_atom": 0}, "notes_on_the_results": {"notes": ["Through its 6 Se, Ho shares edges with 2 Ho and 4 Tm. Through its 6 Se, Tm shares edges with 4 Ho and 2 Tm. That count leaves out Rb.", "No moments survive from a start with parallel spins.", "The band gap is direct, at Γ. The conduction bands are as low at the zone-boundary point k = (0.5, 0.5, −0.5), to within 0.01 eV. Here k is in the reciprocal axes of the conventional cell."], "on_the_method": {"known_error": "On compounds with a large volume per atom in our tests, it missed measured formation enthalpies by 0.06 eV per atom and volumes by 1.7% on average. Its competing phases and elements may have used any of our builds. Put on one zero, their energies agreed within 0.13 meV per atom in nine of ten, but about one magnetic run in fifty ended in another state."}}, "run_times": {"relaxation_and_ground_state": ["The learned potential PET-OMat, first guess at the structure, which DFT may not use (8 atoms): 7 s on 4 vCPUs (Intel Xeon).", "Our DFT code, r²SCAN+rVV10 single point, 2 runs (8 atoms): 21 s (36 k-points, spin-polarised) and 25 s (168 k-points) on 4 vCPUs (Intel Xeon).", "Our DFT code, r²SCAN+rVV10 relaxation (8 atoms, 36 k-points, 5 steps): 19 s on 4 vCPUs (Intel Xeon).", "Our DFT code, r²SCAN+rVV10 single point with band energies (8 atoms, 36 k-points, bands at 100 k-points): 10 s on 16 vCPUs (Intel Xeon).", "Our DFT code, r²SCAN+rVV10 single point with band energies (8 atoms, 36 k-points, bands at 30 k-points): 20 s on 4 vCPUs (Intel Xeon).", "Together these used 8.8 vCPU-minutes."]}}